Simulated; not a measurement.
{"formula": "Ti4WPd3", "space_group": "P4/mmm", "property": "Bader charges", "method": {"name": "r²SCAN, with Bader's analysis of the density", "program": "our DFT code", "known_error": "In our tests on over 100 crystals, our DFT code's and VASP's mean charges of an element differed by 0.01 e in the median, and by about 0.3 e at most, in perchlorates, where our DFT code's match a calculation with all the electrons."}, "notes": ["Sites are numbered by element in the order of the structure's list, and are given only where an element's atoms differ by 0.05 e or more.", "A Bader charge is not an oxidation state: in a salt it's usually smaller, and in an alloy it also counts how the atoms share the space.", "Our own script averages the atoms' charges, and gives any maximum of the density on a bond between two like atoms of a non-metal or metalloid to those atoms.", "Electrons between the atoms, as in an electride, count as an atom's unless the density has a maximum there.", "The values leave out spin–orbit coupling.", "The remaining notes are on the crystal's structure and ground state.", "r²SCAN can give a metal moments that are too large, or that the real one lacks, and can choose the wrong order."], "values": {"mean_charges_e": {"Ti": 1.32, "W": -1.26, "Pd": -1.34}, "charges_of_unlike_sites_e": {"Ti1": 1.27, "Ti2": 1.37}, "mean_basin_volumes_Å3": {"Ti": 10.4, "W": 21.1, "Pd": 21.2}}, "structure": {"cell": {"a": 3.088, "c": 13.266}, "sites": [["Ti", "2g", 0, 0, 0.1174], ["Ti", "2g", 0, 0, 0.3722], ["W", "1c", 0.5, 0.5, 0], ["Pd", "1d", 0.5, 0.5, 0.5], ["Pd", "2h", 0.5, 0.5, 0.2424]], "relaxed_in": "r²SCAN", "starting_structure": "a calculated one from the Alexandria database"}, "ground_state": {"method": "r²SCAN", "program": "our DFT code", "energy_above_hull_meV_per_atom": 53, "magnetic_order": "antiferromagnetic"}, "run_times": {"this_property": ["Our DFT code, r²SCAN single point with Bader charges (8 atoms, 676 k-points, spin-polarised): 2.0 min on 4 vCPUs (AMD EPYC)."]}}